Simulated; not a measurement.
{"formula": "SrZn2Sn2", "space_group": "P4/nmm", "property": "Mössbauer parameters", "of": {"nucleus": "119Sn"}, "method": {"name": "r²SCAN", "program": "dft", "known_error": "In our tests its isomer shifts missed 27 measured ones by 0.12 mm/s on average, and its splittings were typically a quarter off, and too large for tin(II)."}, "notes": ["The parameters are for atoms at rest. Velocities are for the γ ray of 23.87 keV. The splitting has the sign of eQVzz, for the excited level's tabulated quadrupole moment Q of −132 mb (Stone, IAEA, INDC(NDS)-0833, 2021). A site's number counts its element's sites in the structure's order.", "The isomer shift is against CaSnO₃ or SnO₂, from the density at the nucleus by a straight line that is fitted to the measured shifts of 27 sites. How well it ranks similar crystals hasn't been tested.", "Spin–orbit coupling is left out, which can move the gradients at and beside Sn. In our tests it moved some heavy elements' by next to nothing, and Bi's in Bi₂Se₃ by over half."], "values": {"sites": {"Sn1": {"isomer_shift_mm_per_s": 2.27, "quadrupole_splitting_mm_per_s": 1.44, "Vzz_1e21_V_per_m2": -17.3, "asymmetry": 0, "Vzz_axis": "along c"}, "Sn2": {"isomer_shift_mm_per_s": 1.76, "quadrupole_splitting_mm_per_s": 0.07, "Vzz_1e21_V_per_m2": -0.8, "asymmetry": 0, "Vzz_axis": "along c (towards a neighbouring Zn)"}}, "mean_isomer_shift_mm_per_s": 2.02}, "structure": {"origin_choice": 2, "cell": {"a": 4.645, "c": 11.29}, "sites": [["Sr", "2c", 0.25, 0.25, 0.2433], ["Zn", "2a", 0.75, 0.25, 0], ["Zn", "2c", 0.25, 0.25, 0.637], ["Sn", "2b", 0.75, 0.25, 0.5], ["Sn", "2c", 0.25, 0.25, 0.8687]], "relaxed_in": "r²SCAN", "starting_structure": "a calculated one from the Alexandria database"}, "ground_state": {"method": "r²SCAN", "program": "dft", "energy_above_hull_meV_per_atom": 0, "magnetic_order": "none"}, "notes_on_the_results": {"notes": ["By Löwdin's projections, Sn1's valence shell holds 1.59 s and 3.12 p electrons, of which the p orbital along the axis of Vzz holds 1.25 electrons, and the two across it 0.94 each on average; Sn2's valence shell holds 1.51 s and 3.74 p electrons, of which the p orbital along the axis of Vzz holds 1.26 electrons, and the two across it 1.24 each on average. These counts move charge from anions to cations, so they compare only between sites with like neighbours, and to about 0.03 electron. In our tests such counts followed large changes of a gradient, but not always those of about 10%. In a few test crystals an s electron was worth about +3.6 mm/s of shift, and a p electron −0.4."]}, "run_times": {"this_property": ["r²SCAN single point with electric field gradients, 2 runs (10 atoms): 11 s (768 k-points) and 15 s (1,620 k-points) on 16 vCPUs (AMD EPYC).", "r²SCAN single point (10 atoms, 384 k-points): 33 s on 4 vCPUs (AMD EPYC).", "Together these used 9.1 vCPU-minutes."]}}